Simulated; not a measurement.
{"material": "amorphous SiO₂/largely crystalline HfO₂ with an oxide layer of 50% Ge and 50% Lu", "family": "dipole layers between amorphous silica and largely crystalline hafnia", "design": {"dopant": "Ge", "codopant": "Lu", "share": 50}, "added_cations_1e14_per_cm2": {"Ge": 3.63, "Lu": 3.63}, "method": "Learned potentials made this structure. NEP89 quenched the two films, and PET-MAD relaxed them, and then, with every mass set to 25 u, melted the middle of the stack at 5000 K, held it at 3200 K for 4.5 ps, cooled it to 1400 K in 9 ps and then to 100 K, and relaxed it. r²SCAN at 500 eV (PAW, Γ point, dipole correction) then relaxed it for up to 12 steps, towards 0.12 eV/Å. Atoms tagged 0 stayed where the potentials put them, and those tagged 2 moved as one body. The undoped stacks' and crystalline oxides' values were calculated beforehand in the DFT code, with the same PAW files. A threshold shift is the vacuum step of a blank, which is the same stack with a layer of HfO₂, less this stack's.", "check_against_measurements": "This method missed its check: for six elements, differences between mean shifts were 0.32 V off, where 0.25 was allowed and predicting no change gives 0.44. That supports a large change's direction, and not its size. The other quantities are unchecked. No measured shift was compared for Ge. No measured shift was compared for Lu.", "limits": "There is no silicon channel, gate metal or fixed charge, and the layer was put at the interface by hand. The potentials have no explicit long-range electrostatics. PET-MAD's energies favour large dipoles more than r²SCAN's do, so it probably exaggerates differences between layers. The slab's free faces can set its gap. The melt's height is fixed by an assumed volume for each oxide, which the added thickness mostly repeats.", "note": "This is one small glass. Its step scatters from glass to glass by 0.6 to 1.2 V, depending on the layer, so only the mean of many is a prediction. A state's shares are as the DFT code divides it among the atoms, and another division would give other shares.", "zero_of_the_shifts": "The blank only adds HfO₂ to HfO₂, which should shift nothing, yet its vacuum step lies 0.26 ± 0.05 V from that of the stack with no layer, for an unknown cause. So the zero of these shifts is unsure by about that much, and those from the blank were mostly more negative than the measured ones. This layer's mean shift is negative from the blank and positive from the stack with no layer, so the calculation doesn't show which way it moves a threshold.", "threshold_shift_of_all_cells_V": {"mean": -0.124, "standard_error": 0.075, "cells": 124, "mean_from_the_stack_with_no_layer": 0.142}, "r2SCAN": {"vacuum_step_hafnia_less_silica_eV": -0.223, "slab_gap_eV": 4.004, "highest_filled_state_shares": {"O": 0.96, "Si": 0.0, "Hf": 0.04, "Lu": 0.0, "Ge": 0.0}, "lowest_empty_state_shares": {"O": 0.57, "Si": 0.07, "Hf": 0.2, "Lu": 0.05, "Ge": 0.11}, "threshold_shift_V": -1.6, "largest_force_left_eV_per_angstrom": 0.105, "dopants": {"Ge": {"effective_coordination_number": 3.93, "oxygen_bond_angstrom": 1.753, "share_of_its_oxygens_on_Si": 0.13, "share_of_its_oxygens_on_Hf": 0.6}, "Lu": {"effective_coordination_number": 4.85, "oxygen_bond_angstrom": 2.165, "share_of_its_oxygens_on_Si": 0.5, "share_of_its_oxygens_on_Hf": 0.33}}, "Si_O_Si_bridges": 42, "oxygens_on_one_Si": 12, "O_O_bonds": 0}, "structure_from_the_learned_potentials": {"cell_angstrom": [10.5, 10.5, 29.0], "elements": "O O Si O O O O O O Si Si Si Si O O Si O Si O O O Si Si O O Si O O Si O O O O Si O Si Si O O Si O O O O O O O O Si O O O Si O O O O Si Si Si Si O Si Si O O O O O Si O O Hf O O Hf O Hf Hf O O O Hf Hf O O Hf O Hf O Hf O O O Hf O Hf O O O O O Hf O O O O O O O O O O O O O O O O Hf O O Hf Hf O O O Hf O O Hf Hf O O O Hf O O Hf Hf O Hf Hf Hf O Lu O O Lu O O O Lu O O O O Ge Ge O O Ge O Ge Lu O", "tags": "1100100101001000111011101110101010011110011010010110010101100001001110102121212121212111222222121111122122221112111121111112112222112222122121221111111111111111111111", "positions_angstrom": [[0.116, 2.469, 10.399], [4.335, 7.817, 9.969], [0.344, 5.976, 6.226], [9.718, 9.804, 5.414], [5.068, 2.899, 10.61], [4.152, 6.838, 7.913], [7.251, 0.693, 5.299], [9.282, 4.729, 11.215], [0.529, 8.757, 7.533], [9.841, 8.88, 17.929], [0.458, 9.596, 8.905], [3.5, 6.407, 6.486], [2.795, 5.154, 13.169], [6.832, 5.11, 6.776], [0.654, 3.058, 7.957], [5.507, 4.121, 6.644], [6.804, 10.345, 9.798], [9.342, 8.723, 11.175], [7.85, 5.626, 9.151], [6.113, 8.684, 7.918], [1.673, 9.424, 9.966], [4.103, 3.471, 9.409], [8.154, 5.826, 10.714], [4.323, 5.068, 6.029], [8.397, 9.84, 11.858], [3.438, 6.451, 10.445], [5.49, 5.792, 14.018], [5.189, 3.599, 8.152], [1.706, 8.442, 11.279], [5.562, 2.706, 5.772], [6.783, 5.668, 11.6], [8.28, 10.356, 7.502], [6.55, 3.511, 12.834], [6.818, 10.139, 8.185], [4.544, 0.043, 5.382], [1.11, 2.098, 9.131], [6.696, 5.165, 13.152], [6.53, 1.141, 12.106], [9.59, 9.191, 9.646], [5.759, 1.071, 5.936], [3.595, 9.379, 7.533], [1.91, 6.974, 10.517], [3.933, 1.106, 15.691], [9.48, 6.137, 7.155], [2.206, 8.852, 16.186], [8.721, 3.647, 7.506], [3.735, 7.748, 5.524], [10.303, 6.412, 15.163], [0.486, 8.895, 5.899], [2.785, 8.768, 12.375], [8.635, 7.288, 11.088], [1.92, 6.02, 6.703], [4.563, 8.34, 8.337], [7.788, 2.771, 10.503], [1.916, 9.595, 5.454], [2.733, 2.485, 9.344], [0.292, 7.362, 5.329], [6.847, 10.145, 11.426], [6.429, 2.618, 11.406], [8.717, 0.44, 6.03], [3.476, 9.358, 5.904], [0.119, 4.393, 5.747], [10.071, 3.192, 6.741], [9.289, 3.055, 11.138], [9.642, 1.796, 6.029], [0.574, 0.648, 8.529], [3.733, 6.079, 12.071], [1.887, 0.243, 17.99], [6.701, 0.668, 20.088], [8.234, 5.179, 7.643], [0.693, 8.365, 18.648], [5.866, 0.78, 7.532], [6.804, 5.827, 22.175], [3.418, 3.734, 13.538], [5.056, 6.94, 21.884], [5.066, 5.186, 15.967], [6.803, 4.454, 23.647], [5.11, 6.61, 19.246], [1.557, 3.163, 23.275], [3.896, 8.386, 19.181], [3.306, 4.454, 23.646], [7.267, 3.11, 19.637], [8.556, 8.414, 23.271], [5.283, 2.767, 19.789], [1.558, 9.669, 21.688], [6.647, 0.558, 15.502], [8.651, 4.664, 19.396], [0.223, 8.531, 11.96], [3.304, 5.827, 22.172], [3.305, 9.704, 23.647], [10.306, 0.58, 22.171], [10.305, 4.457, 23.648], [3.306, 2.013, 23.701], [6.806, 7.263, 23.7], [1.758, 1.572, 19.435], [1.557, 4.418, 21.691], [8.4, 6.517, 16.092], [9.776, 6.187, 20.043], [6.408, 8.296, 19.75], [7.652, 8.262, 15.515], [6.036, 3.162, 15.65], [8.554, 4.418, 21.692], [8.556, 3.163, 23.274], [10.457, 0.835, 20.099], [10.306, 2.015, 23.699], [3.305, 7.263, 23.697], [5.056, 1.692, 21.884], [10.306, 7.266, 23.699], [0.978, 1.288, 15.502], [6.69, 5.839, 16.787], [8.859, 7.53, 17.855], [8.554, 9.668, 21.687], [5.054, 4.476, 18.727], [8.867, 9.645, 19.004], [3.198, 3.077, 19.81], [3.542, 0.603, 20.051], [8.555, 6.943, 21.883], [3.313, 5.948, 19.932], [9.121, 4.832, 17.398], [8.618, 1.383, 19.368], [5.274, 1.603, 18.121], [9.843, 3.107, 19.249], [10.08, 3.071, 16.997], [6.805, 0.578, 22.174], [10.122, 9.634, 16.548], [1.504, 3.0, 17.925], [10.305, 9.706, 23.64], [1.557, 8.414, 23.271], [5.055, 9.665, 21.69], [1.557, 1.695, 21.884], [8.32, 7.85, 19.946], [2.94, 4.512, 18.428], [5.056, 4.416, 21.689], [6.806, 2.013, 23.7], [6.806, 9.704, 23.646], [5.056, 8.411, 23.273], [0.946, 4.092, 15.451], [8.555, 1.694, 21.883], [3.305, 0.578, 22.175], [2.455, 7.909, 17.89], [1.555, 6.943, 21.882], [5.175, 9.976, 19.319], [10.304, 5.829, 22.175], [5.056, 3.162, 23.273], [4.942, 8.66, 14.997], [2.637, 2.63, 15.184], [3.588, 3.967, 16.57], [9.084, 3.155, 15.232], [4.536, 8.001, 13.127], [7.038, 5.977, 19.987], [5.796, 9.556, 17.494], [4.173, 6.5, 17.397], [9.982, 4.48, 13.724], [1.653, 6.022, 17.379], [9.258, 2.634, 12.69], [8.858, 1.56, 17.456], [1.258, 5.099, 12.782], [6.27, 9.276, 15.853], [1.362, 5.799, 15.659], [5.908, 9.054, 12.034], [3.601, 4.985, 9.752], [1.262, 10.34, 16.394], [8.031, 5.457, 14.024], [5.403, 1.638, 16.362], [7.638, 2.121, 14.307], [2.845, 6.072, 14.656]]}, "structure_after_r2SCAN": {"cell_angstrom": [10.5, 10.5, 29.0], "elements": "O O Si O O O O O O Si Si Si Si O O Si O Si O O O Si Si O O Si O O Si O O O O Si O Si Si O O Si O O O O O O O O Si O O O Si O O O O Si Si Si Si O Si Si O O O O O Si O O Hf O O Hf O Hf Hf O O O Hf Hf O O Hf O Hf O Hf O O O Hf O Hf O O O O O Hf O O O O O O O O O O O O O O O O Hf O O Hf Hf O O O Hf O O Hf Hf O O O Hf O O Hf Hf O Hf Hf Hf O Lu O O Lu O O O Lu O O O O Ge Ge O O Ge O Ge Lu O", "tags": "1100100101001000111011101110101010011110011010010110010101100001001110102121212121212111222222121111122122221112111121111112112222112222122121221111111111111111111111", "positions_angstrom": [[0.245, 2.422, 10.351], [4.391, 7.881, 9.933], [0.344, 5.976, 6.226], [9.718, 9.804, 5.414], [5.174, 2.9, 10.6], [4.152, 6.838, 7.913], [7.251, 0.693, 5.299], [9.444, 4.669, 11.026], [0.529, 8.757, 7.533], [10.728, 8.651, 17.685], [0.458, 9.596, 8.905], [3.5, 6.407, 6.486], [3.169, 5.056, 12.948], [6.832, 5.11, 6.776], [0.654, 3.058, 7.957], [5.507, 4.121, 6.644], [6.798, 10.271, 9.802], [9.378, 8.704, 11.179], [7.826, 5.602, 9.145], [6.113, 8.684, 7.918], [1.695, 9.39, 9.931], [4.163, 3.48, 9.436], [8.281, 5.776, 10.68], [4.323, 5.068, 6.029], [8.332, 9.697, 11.899], [3.577, 6.499, 10.442], [5.92, 5.477, 14.219], [5.189, 3.599, 8.152], [1.768, 8.478, 11.296], [5.562, 2.706, 5.772], [7.028, 5.6, 11.7], [8.28, 10.356, 7.502], [6.842, 3.364, 12.798], [6.818, 10.139, 8.185], [4.544, 0.043, 5.382], [1.194, 2.08, 9.081], [7.045, 4.979, 13.202], [6.554, 1.055, 12.046], [9.593, 9.26, 9.672], [5.759, 1.071, 5.936], [3.595, 9.379, 7.533], [2.044, 6.989, 10.611], [4.624, 0.953, 15.392], [9.48, 6.137, 7.155], [2.994, 8.681, 15.725], [8.721, 3.647, 7.506], [3.735, 7.748, 5.524], [10.834, 6.167, 14.961], [0.486, 8.895, 5.899], [2.816, 8.893, 12.394], [8.804, 7.229, 10.986], [1.92, 6.02, 6.703], [4.563, 8.34, 8.337], [7.879, 2.676, 10.431], [1.916, 9.595, 5.454], [2.808, 2.484, 9.298], [0.292, 7.362, 5.329], [6.784, 10.029, 11.436], [6.535, 2.535, 11.377], [8.717, 0.44, 6.03], [3.476, 9.358, 5.904], [0.119, 4.393, 5.747], [10.071, 3.192, 6.741], [9.392, 3.014, 10.989], [9.642, 1.796, 6.029], [0.574, 0.648, 8.529], [4.066, 6.154, 12.002], [2.815, -0.024, 17.664], [7.574, 0.397, 19.833], [8.234, 5.179, 7.643], [1.621, 8.16, 18.319], [5.866, 0.78, 7.532], [7.691, 5.553, 21.906], [3.891, 3.67, 13.233], [5.942, 6.667, 21.615], [5.959, 4.758, 16.123], [7.69, 4.18, 23.378], [6.021, 6.388, 18.898], [2.444, 2.89, 23.006], [4.772, 8.141, 18.824], [4.193, 4.181, 23.377], [8.052, 2.85, 19.375], [9.443, 8.14, 23.002], [6.086, 2.508, 19.542], [2.445, 9.395, 21.42], [7.309, 0.276, 15.234], [9.442, 4.407, 19.142], [0.272, 8.573, 11.954], [4.191, 5.553, 21.904], [4.192, 9.43, 23.378], [11.192, 0.307, 21.902], [11.192, 4.183, 23.379], [4.193, 1.74, 23.433], [7.693, 6.99, 23.431], [2.64, 1.301, 19.148], [2.444, 4.144, 21.422], [9.044, 6.31, 15.982], [10.626, 5.91, 19.755], [7.291, 8.034, 19.511], [8.428, 8.031, 15.235], [6.788, 2.863, 15.645], [9.441, 4.145, 21.424], [9.443, 2.889, 23.006], [11.346, 0.606, 19.817], [11.192, 1.741, 23.43], [4.192, 6.989, 23.429], [5.942, 1.418, 21.616], [11.192, 6.992, 23.43], [1.672, 1.154, 15.335], [7.347, 5.947, 17.01], [9.749, 7.306, 17.615], [9.441, 9.394, 21.418], [5.848, 4.15, 18.294], [9.777, 9.388, 18.791], [4.028, 2.841, 19.528], [4.413, 0.357, 19.801], [9.442, 6.669, 21.615], [4.272, 5.648, 19.702], [9.77, 4.54, 17.116], [9.46, 1.111, 19.133], [6.0, 1.268, 17.916], [10.609, 2.847, 18.952], [10.82, 2.76, 16.752], [7.692, 0.304, 21.906], [10.944, 9.412, 16.299], [2.267, 2.762, 17.707], [11.192, 9.433, 23.372], [2.444, 8.14, 23.002], [5.942, 9.391, 21.421], [2.444, 1.421, 21.615], [9.199, 7.606, 19.71], [3.664, 4.322, 18.205], [5.943, 4.142, 21.42], [7.693, 1.74, 23.432], [7.693, 9.431, 23.377], [5.943, 8.137, 23.005], [1.575, 3.891, 15.232], [9.442, 1.42, 21.615], [4.192, 0.304, 21.906], [3.355, 7.741, 17.475], [2.442, 6.67, 21.614], [6.044, 9.711, 19.107], [11.191, 5.555, 21.906], [5.943, 2.888, 23.004], [5.622, 8.376, 15.015], [3.312, 2.497, 14.887], [4.206, 3.823, 16.279], [9.768, 2.809, 15.019], [4.442, 8.018, 13.374], [7.872, 5.701, 19.761], [6.762, 9.326, 17.314], [4.805, 6.188, 17.18], [10.474, 4.272, 13.589], [2.326, 5.866, 17.16], [9.488, 2.573, 12.519], [9.642, 1.233, 17.224], [1.664, 4.848, 12.486], [7.057, 8.999, 15.646], [1.901, 5.605, 15.498], [5.796, 8.995, 12.072], [3.67, 4.999, 9.778], [2.054, 10.154, 16.103], [8.447, 5.143, 14.031], [6.093, 1.283, 16.176], [8.182, 1.939, 14.128], [3.142, 6.07, 14.32]]}, "run_times": ["melt and quench of 2 cells with the learned potential PET-MAD, 64 runs (166 atoms): 2,081 to 5,269 s each on 4 vCPUs (AMD EPYC, Intel Xeon).", "r²SCAN relaxation, 128 runs (166 atoms): 111 to 739 s each on 16 vCPUs (AMD EPYC, Intel Xeon).", "HSE06 single point, 4 runs (166 atoms): 415 to 2,049 s each on 16 vCPUs (AMD EPYC, Intel Xeon)."]}